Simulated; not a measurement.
{"formula": "K2CeO3", "space_group": "C2/m", "property": "spin–orbit splittings at the band edges", "method": {"name": "r²SCAN with spin–orbit coupling", "program": "dft", "known_error": "In our tests on 11 semiconductors with no atom heavier than tellurium, r²SCAN's split-off energies were typically 5% under the measured ones (in Carrier and Wei, arXiv:cond-mat/0403409), while its gaps are usually too narrow, and its spin splittings have had only one test against measurement (Sakano et al., arXiv:1205.3005)."}, "notes": ["The bands, and so the gap, were made self-consistent with spin–orbit coupling, with no atom moved.", "The crystal has an inversion, which with time reversal keeps every level twofold, so no band's spins are split.", "Coordinates of k are in the reciprocal axes of the conventional cell.", "The remaining notes are on the crystal's structure and ground state.", "The gap in r²SCAN is typically 20 to 30% too narrow, by our tests."], "structure": {"cell": {"a": 6.267, "b": 10.814, "c": 6.565, "beta": 109}, "sites": [["K", "2a", 0, 0, 0], ["K", "2d", 0, 0.5, 0.5], ["K", "4g", 0, 0.344, 0], ["Ce", "4h", 0, 0.1673, 0.5], ["O", "4i", 0.1818, 0, 0.6942], ["O", "8j", 0.2397, 0.1931, 0.3047]], "relaxed_in": "r²SCAN", "starting_structure": "a calculated one, made by putting other elements into a structure from the Materials Project or the Crystallography Open Database and relaxing it with the learned potential PET-OMat"}, "values": {"r²SCAN_gap_without_the_coupling_eV": 2.62, "r²SCAN_gap_with_the_coupling_eV": 2.55, "valence_top_at": "Γ", "conduction_bottom_at": "zone-boundary point k = (0, 0, 0.5)", "valence_spin_splitting_meV": 0, "valence_spin_splitting_coefficient_α_eV_Å": 0, "conduction_spin_splitting_meV": 0, "conduction_spin_splitting_coefficient_α_eV_Å": 0}, "ground_state": {"method": "r²SCAN", "program": "dft", "energy_above_hull_meV_per_atom": 0, "magnetic_order": "none"}, "notes_on_the_results": {"notes": ["Without the coupling, neither edge is a threefold level that lies clear of the other bands, so no split-off energy is given."]}, "run_times": {"this_property": ["r²SCAN+SOC single point with band energies (12 atoms, 45 k-points, with a search for the band edges over many further k-points): 14 s on 16 vCPUs (AMD EPYC)."]}}